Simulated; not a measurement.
{"material": "amorphous Si₀.₈Sm₀.₂O₁.₉ on 4H-SiC", "family": "amorphous insulators on GaN and silicon carbide", "design": {"channel": "4H-SiC", "host": "Si", "guest": "Sm", "share": 0.2, "nitrogen": 0}, "what": "one cell of amorphous Si₀.₈Sm₀.₂O₁.₉", "formula": "Sm8O76Si32", "method": "Quenched from the melt with the learned potential PET-MAD, which also gave the vibrations, and relaxed with its cell in r²SCAN (our DFT code). The gap with vibrations is from one snapshot, so its difference from the gap at rest is noisy. A gap is at Γ. It passes over one filled level for every 20 anions, and up to as many empty ones that are spread over fewer than ten atoms. The optical permittivity is from r²SCAN in VASP.", "check_against_measurements": {"summary": "Barriers for holes were compared with 18 photoemission values from three groups, mostly of simple oxides on GaN. A change of insulator within one group's values was 0.63 eV off, against 1.03 eV for predicting no change, but among the metal oxides alone it was hardly better than predicting no change. Barriers for electrons failed the same check (1.6 eV off, no better than no change), and oxynitrides, the interface's own dipole and the other properties are unchecked.", "properties": {"barrier for holes": {"bar": "missed, with an error in a change of 0.63 eV, where 0.5 was allowed and predicting no change gives 1.03", "least_change_taken_as_resolved": "0.65 eV"}}, "failed": {"barrier for electrons": "an error in a change of 1.63 eV, against a bar of 0.50 and 1.60 for predicting no change"}}, "known_limit": "Against 12 measured cases on GaN and SiC, ten of this method's conduction edges were within about 0.8 eV, as often high as low. MgO's was about 3 eV too low, and that of an oxide of Al and Ti 1.5 eV too high. So a change in the barrier for electrons between insulators was no better than predicting none. Where our DFT code holds a lanthanide's 4f shell in the core, it uses pslibrary's PAW files with an added f projector. That projector was set by agreement with VASP, so a repeat in VASP isn't wholly independent.", "caveats": ["The learned potential treated Sm as Y. DFT has Sm with its 4f shell in the core, so the edges leave out any 4f levels.", "By our own rule, a cell is partly crystallised if its cations' strongest Bragg peak is over half a perfect crystal's. Glassy ones have 0.15 to 0.4 of it, and some lie between.", "The hybrid's gaps of these glasses can miss those of real films by about 2 eV either way. Silica's is 9.9 eV against a measured 8.9 (Afanas'ev and Stesmans, 2000), and MgO's barriers on GaN are 2.3 eV for holes and 0.1 for electrons, against a measured 1.2 and 2.8 (Supardan and colleagues, 2019)."], "quench_ps": 13.8, "partly_crystallised": false, "density_g_cm3": 3.136, "optical_permittivity_zz": 2.392, "gap_ev": {"r2scan": 4.818, "hse06": 5.898, "dielectric_dependent_pbe0": 8.295, "dielectric_dependent_pbe0_with_vibrations": 7.975}, "cations": {"Si": {"anions_around": 4.0, "median_bond_angstrom": 1.623}, "Sm": {"anions_around": 6.75, "median_bond_angstrom": 2.474}}, "largest_force_left_ev_angstrom": 0.052, "structure_from_learned_potential": {"lattice_angstrom": [[12.136, 0.0, 0.0], [0.0, 12.136, 0.0], [0.0, 0.0, 12.136]], "sites_fractional": [["O", 0.598, 0.0516, 0.7242], ["Sm", 0.965, 0.3845, 0.2704], ["O", 0.1528, 0.201, 0.3486], ["Si", 0.8186, 0.05, 0.9739], ["Si", 0.0387, 0.1307, 0.3309], ["O", 0.0523, 0.5134, 0.3579], ["O", 0.7196, 0.5619, 0.4212], ["Si", 0.3167, 0.5239, 0.1051], ["Si", 0.0989, 0.46, 0.8837], ["O", 0.4921, 0.8704, 0.7781], ["O", 0.2946, 0.581, 0.7703], ["O", 0.6735, 0.8425, 0.4298], ["O", 0.1644, 0.7046, 0.4323], ["O", 0.4052, 0.8182, 0.1613], ["Si", 0.5465, 0.5691, 0.1362], ["O", 0.1391, 0.744, 0.9658], ["O", 0.6182, 0.8758, 0.1806], ["Si", 0.7509, 0.897, 0.1793], ["O", 0.6037, 0.1739, 0.3392], ["O", 0.0097, 0.1364, 0.8441], ["O", 0.5496, 0.3806, 0.3789], ["Sm", 0.3466, 0.727, 0.3447], ["O", 0.5002, 0.7058, 0.4625], ["Si", 0.3302, 0.4936, 0.8643], ["O", 0.5186, 0.9042, 0.5717], ["O", 0.853, 0.2711, 0.8091], ["Si", 0.7444, 0.5122, 0.304], ["Si", 0.1038, 0.7462, 0.5512], ["O", 0.0643, 0.2857, 0.7066], ["Si", 0.5441, 0.8323, 0.4617], ["O", 0.8502, 0.5645, 0.2288], ["Si", 0.5274, 0.8159, 0.1034], ["Si", 0.0434, 0.6357, 0.4018], ["O", 0.0841, 0.8751, 0.5558], ["O", 0.4014, 0.4486, 0.5835], ["Si", 0.6326, 0.3205, 0.6604], ["O", 0.2971, 0.3945, 0.1161], ["O", 0.3442, 0.5527, 0.4124], ["O", 0.7027, 0.8749, 0.6835], ["O", 0.4627, 0.886, 0.3702], ["Sm", 0.7933, 0.0245, 0.6926], ["O", 0.1752, 0.175, 0.5647], ["Sm", 0.4517, 0.0645, 0.3368], ["O", 0.2089, 0.1384, 0.7904], ["Si", 0.2382, 0.2158, 0.4519], ["O", 0.409, 0.0404, 0.9], ["Si", 0.2025, 0.861, 0.9566], ["Si", 0.294, 0.4681, 0.4979], ["O", 0.4181, 0.5716, 0.1845], ["O", 0.086, 0.5281, 0.7688], ["O", 0.0177, 0.357, 0.8996], ["O", 0.5663, 0.6898, 0.0854], ["Si", 0.7449, 0.2674, 0.8867], ["Si", 0.3036, 0.914, 0.1808], ["O", 0.9991, 0.6815, 0.1176], ["O", 0.3554, 0.0385, 0.1809], ["O", 0.3198, 0.8392, 0.8992], ["O", 0.5521, 0.4737, 0.0433], ["O", 0.8857, 0.8855, 0.4718], ["Si", 0.9884, 0.9613, 0.5168], ["O", 0.1338, 0.9557, 0.8901], ["O", 0.2869, 0.3042, 0.6916], ["O", 0.7749, 0.9709, 0.0718], ["O", 0.2587, 0.3484, 0.4539], ["O", 0.7474, 0.0469, 0.4866], ["O", 0.8153, 0.7791, 0.1775], ["O", 0.3561, 0.5549, 0.9781], ["O", 0.4256, 0.418, 0.8069], ["O", 0.2246, 0.4131, 0.8878], ["Si", 0.405, 0.3632, 0.6853], ["Si", 0.5465, 0.2864, 0.2883], ["Si", 0.1819, 0.2224, 0.6871], ["O", 0.0733, 0.539, 0.9854], ["O", 0.7195, 0.1436, 0.9347], ["O", 0.6162, 0.3151, 0.1763], ["O", 0.7165, 0.2479, 0.5913], ["O", 0.2511, 0.8683, 0.2909], ["O", 0.1985, 0.5126, 0.5816], ["Si", 0.4334, 0.9094, 0.89], ["Si", 0.0262, 0.1666, 0.0944], ["Si", 0.5799, 0.9204, 0.69], ["Sm", 0.7591, 0.2152, 0.4222], ["O", 0.6352, 0.5424, 0.2294], ["O", 0.971, 0.7159, 0.3228], ["O", 0.6185, 0.4457, 0.6312], ["O", 0.1393, 0.1433, 0.0108], ["O", 0.0424, 0.0891, 0.2029], ["O", 0.2185, 0.9081, 0.0787], ["O", 0.6506, 0.2919, 0.7949], ["O", 0.4994, 0.2688, 0.6698], ["O", 0.5, 0.2623, 0.9994], ["O", 0.8439, 0.9905, 0.8622], ["O", 0.9138, 0.1279, 0.0321], ["Si", 0.5937, 0.3468, 0.0503], ["Si", 0.1083, 0.6475, 0.0525], ["Si", 0.7712, 0.9331, 0.4226], ["Sm", 0.5563, 0.5275, 0.4816], ["O", 0.3461, 0.1435, 0.4436], ["O", 0.9372, 0.217, 0.3529], ["O", 0.9517, 0.0382, 0.6156], ["O", 0.2126, 0.6093, 0.1315], ["O", 0.7843, 0.9629, 0.2902], ["O", 0.5189, 0.8788, 0.9884], ["O", 0.1663, 0.7097, 0.6626], ["Si", 0.9053, 0.6879, 0.2115], ["Si", 0.1266, 0.0877, 0.8847], ["O", 0.4283, 0.2388, 0.2456], ["O", 0.0362, 0.027, 0.4107], ["Si", 0.9858, 0.2626, 0.8122], ["Sm", 0.5168, 0.1601, 0.8354], ["Si", 0.1842, 0.5818, 0.6946], ["Sm", 0.339, 0.2218, 0.1001], ["O", 0.7147, 0.3483, 0.9871], ["O", 0.7895, 0.3849, 0.3139], ["O", 0.0253, 0.2921, 0.1328], ["O", 0.0006, 0.6618, 0.5284]]}, "structure_after_r2scan": {"lattice_angstrom": [[11.843, 0.118, 0.144], [0.118, 12.082, -0.061], [0.144, -0.061, 12.28]], "sites_fractional": [["O", 0.5691, 0.0525, 0.7256], ["Sm", 0.9901, 0.3825, 0.2585], ["O", 0.174, 0.1896, 0.3464], ["Si", 0.8279, 0.0559, 0.9811], ["Si", 0.0561, 0.122, 0.3272], ["O", 0.0517, 0.5165, 0.3632], ["O", 0.7439, 0.5489, 0.4154], ["Si", 0.3108, 0.5431, 0.1071], ["Si", 0.0932, 0.4563, 0.8933], ["O", 0.5015, 0.8539, 0.7779], ["O", 0.2853, 0.5785, 0.7726], ["O", 0.6719, 0.841, 0.4263], ["O", 0.1536, 0.7073, 0.4408], ["O", 0.4031, 0.8326, 0.1561], ["Si", 0.5465, 0.5788, 0.1466], ["O", 0.1324, 0.7399, 0.9498], ["O", 0.6111, 0.9041, 0.1811], ["Si", 0.7498, 0.9099, 0.1849], ["O", 0.6163, 0.1612, 0.306], ["O", 0.0248, 0.1302, 0.8429], ["O", 0.5833, 0.3561, 0.3828], ["Sm", 0.3374, 0.7256, 0.3422], ["O", 0.5049, 0.6963, 0.4656], ["Si", 0.3275, 0.4952, 0.8663], ["O", 0.5125, 0.8954, 0.5747], ["O", 0.8514, 0.2614, 0.8147], ["Si", 0.7535, 0.5073, 0.293], ["Si", 0.0874, 0.7465, 0.5593], ["O", 0.0664, 0.2839, 0.713], ["Si", 0.5408, 0.8245, 0.465], ["O", 0.8499, 0.5695, 0.214], ["Si", 0.5312, 0.8266, 0.1065], ["Si", 0.0326, 0.6399, 0.4057], ["O", 0.075, 0.8775, 0.5679], ["O", 0.4009, 0.4565, 0.5817], ["Si", 0.6353, 0.3092, 0.6645], ["O", 0.281, 0.4201, 0.1352], ["O", 0.3339, 0.5479, 0.4093], ["O", 0.707, 0.8921, 0.6763], ["O", 0.4553, 0.8745, 0.3756], ["Sm", 0.783, 0.0542, 0.6935], ["O", 0.1836, 0.173, 0.5653], ["Sm", 0.4596, 0.0528, 0.3215], ["O", 0.2294, 0.1383, 0.7845], ["Si", 0.2527, 0.2102, 0.4537], ["O", 0.4008, 0.0192, 0.9033], ["Si", 0.2078, 0.8505, 0.9486], ["Si", 0.2886, 0.4678, 0.4996], ["O", 0.4115, 0.5923, 0.1864], ["O", 0.0759, 0.5213, 0.7792], ["O", 0.0144, 0.3503, 0.9088], ["O", 0.5802, 0.7008, 0.1093], ["Si", 0.7358, 0.2615, 0.8902], ["Si", 0.2879, 0.9178, 0.1747], ["O", 0.9899, 0.7025, 0.1104], ["O", 0.335, 0.0438, 0.1808], ["O", 0.3328, 0.8138, 0.9076], ["O", 0.5451, 0.4883, 0.0501], ["O", 0.8845, 0.894, 0.4705], ["Si", 0.9875, 0.9682, 0.5163], ["O", 0.153, 0.9455, 0.8708], ["O", 0.2889, 0.3111, 0.6929], ["O", 0.7911, 0.973, 0.0778], ["O", 0.2611, 0.3446, 0.4582], ["O", 0.7286, 0.0499, 0.4866], ["O", 0.8004, 0.7844, 0.1885], ["O", 0.3511, 0.559, 0.9785], ["O", 0.4281, 0.4215, 0.8043], ["O", 0.2241, 0.4109, 0.8949], ["Si", 0.4084, 0.3721, 0.6811], ["Si", 0.5538, 0.2799, 0.2784], ["Si", 0.188, 0.2237, 0.6853], ["O", 0.0665, 0.537, 0.9959], ["O", 0.7276, 0.1535, 0.9657], ["O", 0.6097, 0.3215, 0.164], ["O", 0.7261, 0.2387, 0.5953], ["O", 0.2346, 0.8689, 0.2826], ["O", 0.1894, 0.5086, 0.587], ["Si", 0.4425, 0.8918, 0.891], ["Si", 0.0518, 0.1482, 0.0928], ["Si", 0.5759, 0.921, 0.6883], ["Sm", 0.7588, 0.2185, 0.4122], ["O", 0.6276, 0.5391, 0.2427], ["O", 0.9658, 0.7164, 0.32], ["O", 0.6264, 0.4375, 0.6414], ["O", 0.1599, 0.1231, 0.002], ["O", 0.0637, 0.0732, 0.2017], ["O", 0.2088, 0.9012, 0.07], ["O", 0.6439, 0.2598, 0.793], ["O", 0.4983, 0.2709, 0.6579], ["O", 0.4765, 0.2778, 0.9968], ["O", 0.8446, 0.005, 0.8639], ["O", 0.9325, 0.127, 0.0369], ["Si", 0.5766, 0.3564, 0.0428], ["Si", 0.0995, 0.6564, 0.0466], ["Si", 0.7652, 0.9373, 0.425], ["Sm", 0.5732, 0.5201, 0.4834], ["O", 0.3669, 0.141, 0.4491], ["O", 0.9531, 0.2136, 0.3419], ["O", 0.9467, 0.0577, 0.6043], ["O", 0.2051, 0.6325, 0.1283], ["O", 0.7838, 0.9726, 0.2954], ["O", 0.5352, 0.868, 0.9839], ["O", 0.1447, 0.704, 0.6695], ["Si", 0.8993, 0.6954, 0.2095], ["Si", 0.1453, 0.0778, 0.8754], ["O", 0.4249, 0.2477, 0.2538], ["O", 0.0487, 0.0223, 0.4102], ["Si", 0.9878, 0.2561, 0.819], ["Sm", 0.4633, 0.1656, 0.828], ["Si", 0.1718, 0.5771, 0.7005], ["Sm", 0.3042, 0.2393, 0.1232], ["O", 0.6944, 0.3617, 0.9682], ["O", 0.8037, 0.3805, 0.2861], ["O", 0.0831, 0.2716, 0.1324], ["O", 0.9804, 0.6686, 0.5289]]}, "run_times": ["r²SCAN and HSE06 on the channel's crystal in our DFT code (8 atoms): 8 s on 16 vCPUs (Intel Xeon).", "melt, quench and vibrations of the glass with PET-MAD, 6 runs (116 atoms): 2,537 to 2,732 s each on 4 vCPUs (AMD EPYC).", "r²SCAN relaxation of the glass in our DFT code, 6 runs (116 atoms): 136 to 487 s each on 16 vCPUs (AMD EPYC, Intel Xeon).", "levels of the glass in our DFT code, once with HSE06 and twice with dielectric-dependent PBE0, 6 runs (116 atoms): 236 to 790 s each on 16 vCPUs (AMD EPYC, Intel Xeon).", "melt and quench of the insulator on the channel with PET-MAD, 10 runs (296 atoms): 778 to 2,028 s each on 16 vCPUs (AMD EPYC, Intel Xeon).", "r²SCAN relaxation of the stack in our DFT code, 10 runs (392 atoms): 199 to 335 s each on 16 vCPUs (AMD EPYC, Intel Xeon)."]}